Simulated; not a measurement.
{"formula": "Mg3MnS4", "space_group": "P-43m", "property": "refractive index and optical absorption", "method": {"name": "r²SCAN by independent particles, moved to HSE06's gap, without excitons, local fields, phonons or spin–orbit coupling", "program": "dft", "known_error": "We have no test on magnets, and in our tests on 54 other crystals with direct gaps over 1.2 eV, it missed the refractive index measured below the gap by 3% on average."}, "notes": ["In a magnet one shift for all transitions is crude, and those within an ion's own shell, which colour many such crystals, are missing. Its magnetic order, with its orbitals, has less symmetry than the given structure, and so adds to any difference between polarisations. Domains, or warmth, would average that part out.", "The onsets share the error of HSE06's gap. In our tests on eight chalcogenides of divalent manganese, HSE06 missed the measured gap by 0.3 eV on average, and was about 1 eV too narrow in the one oxide.", "The remaining notes are on the crystal's structure and ground state.", "r²SCAN can choose the wrong magnetic order, or give one to a crystal that really has none."], "caution": "Some of these results are doubtful; see the notes after them.", "values": {"refractive_index_at_long_wavelengths": 2.0, "electronic_permittivity": 4.0, "refractive_index_at_589_nm": 2.06, "abbe_number": 24, "onset_of_direct_absorption_at_1_per_μm_eV": 4.22, "onset_above_band_gap_eV": 0.27, "onset_of_direct_absorption_at_10_per_μm_eV": 4.54, "direct_absorption_at_589_nm_per_μm": 0, "efficiency_of_an_ideal_solar_cell_0.5_μm_thick_by_direct_absorption_percent": 0.0}, "structure": {"cell": {"a": 5.645}, "sites": [["Mg", "3c", 0, 0.5, 0.5], ["Mn", "1a", 0, 0, 0], ["S", "4e", 0.2484, 0.2484, 0.2484]], "relaxed_in": "r²SCAN", "starting_structure": "a calculated one, made by putting other elements into a structure from the Materials Project or the Crystallography Open Database and relaxing it with the learned potential PET-OMat"}, "ground_state": {"method": "r²SCAN", "program": "dft", "energy_above_hull_meV_per_atom": 34, "magnetic_order": "antiferromagnetic"}, "notes_on_the_results": {"notes": ["Every transition is moved up by 0.92 eV, which makes the least direct gap 3.99 eV, as in HSE06. The band gap in HSE06 is 3.95 eV, and without phonons nothing is absorbed between the two.", "The transition across r²SCAN's least direct gap is weak: its Kane energy 2|p|²/m is 0.07 eV, as a mean over polarisations. That is summed over the 2 transitions within about 0.03 eV of the lowest. The first transition at that point whose mean Kane energy is 1 eV or more lies 0.26 eV higher.", "Some polarisation reaches 1 per μm at 4.16 eV, and at 4.25 eV all of them do, a spread of 0.09 eV.", "Up to 11 eV, the mean ε₂, smoothed by 0.1 eV, has peaks of 1.3 at 4.7 eV, 5.1 at 6.1 eV, 7.4 at 7.5 eV and 7.8 at 9.3 eV.", "The order of its spins splits polarisations that the given structure makes alike, so the spread of the onsets is unsure, and the birefringence may owe something to that order.", "The remaining notes are on the crystal's structure and ground state.", "Another structure of this formula, one from Alexandria in space group P2/c, lies 15 meV per atom below the crystal.", "Without a U, the gap in r²SCAN of a compound with moments on an open d shell can be several times too narrow."]}, "run_times": {"this_property": ["HSE06 single point (16 atoms, 16 k-points, spin-polarised): 18 s on 16 vCPUs (AMD EPYC).", "r²SCAN single point with independent-particle optics (16 atoms, 128 k-points, 147 bands, k·p interpolation between the k-points, spin-polarised): 73 s on 16 vCPUs (AMD EPYC).", "r²SCAN single point with independent-particle optics (16 atoms, 128 k-points, 1 k-point for the optics, 41 empty bands, spin-polarised): 22 s on 16 vCPUs (AMD EPYC).", "Together these used 30 vCPU-minutes."]}}